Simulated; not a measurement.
{"material": "amorphous In₆₇Al₃₃ oxide", "nominal_atomic_percent": {"Al": 13.2, "In": 26.8, "O": 60.0}, "how_its_cells_were_made": "The learned potential PET-MAD-S 1.6 cooled 6 melts of about 100 atoms (starting temperature 3200 to 3800 K) at 71 to 240 K/ps, with its pressure corrected to DFT's, to 45% of their starting temperature, and then to 300 K in a few ps. VASP, in r²SCAN+rVV10 without spin, then relaxed each glass's atoms and volume at 0 K. Springs kept the hot anions from pairing. So fast a quench leaves more disorder than a real glass has, and the composition may really crystallise or unmix.", "cell": "Number 1 of 6. One cell's values scatter about the glass's.", "atoms_in_the_cell": {"Al": 13, "In": 27, "O": 60}, "structure": {"method": "A learned potential's quench, last relaxed in r²SCAN+rVV10 by our DFT code.", "cubic_cell_side_angstrom": 10.792, "positions_angstrom": {"Al": [[6.64, 10.26, 0.41], [7.76, 7.53, 5.76], [1.9, 6.92, 10.08], [1.12, 4.58, 3.16], [4.61, 6.11, 10.37], [10.35, 4.57, 9.58], [1.98, 5.88, 5.43], [7.36, 1.45, 2.33], [2.09, 2.54, 5.2], [3.84, 8.93, 1.11], [2.15, 10.39, 4.35], [3.83, 0.49, 9.48], [10.45, 9.46, 5.49]], "In": [[2.39, 3.31, 7.98], [6.82, 4.14, 4.94], [9.0, 7.53, 0.53], [9.86, 4.14, 6.12], [7.28, 4.92, 8.74], [5.19, 2.62, 0.28], [9.65, 6.56, 3.75], [4.85, 0.75, 3.85], [1.11, 9.79, 10.18], [1.59, 7.98, 2.65], [5.65, 8.49, 8.61], [1.77, 3.9, 0.38], [7.81, 0.98, 5.42], [4.5, 5.74, 7.04], [8.86, 9.32, 8.44], [0.64, 7.08, 7.59], [6.88, 8.68, 2.93], [2.18, 1.01, 1.73], [0.2, 0.84, 7.42], [7.16, 5.05, 1.52], [7.66, 1.37, 9.38], [2.8, 9.37, 7.2], [4.26, 7.99, 4.84], [9.81, 2.92, 2.1], [9.87, 10.12, 2.26], [4.11, 5.5, 2.8], [5.26, 2.12, 7.16]], "O": [[9.22, 4.37, 8.22], [9.56, 0.12, 5.94], [6.98, 1.03, 7.43], [9.12, 8.33, 4.85], [1.11, 6.38, 3.82], [6.0, 4.25, 6.96], [7.53, 8.01, 7.42], [2.02, 8.15, 8.8], [4.41, 10.22, 8.17], [0.42, 0.21, 0.97], [0.22, 5.78, 6.1], [1.86, 0.3, 8.67], [0.37, 6.15, 9.51], [3.36, 2.43, 6.36], [6.81, 3.22, 9.84], [8.1, 9.31, 1.4], [2.07, 7.75, 5.87], [0.88, 3.38, 9.3], [5.55, 1.78, 2.2], [0.69, 2.62, 6.38], [7.95, 6.78, 2.39], [8.01, 5.9, 10.51], [5.52, 0.64, 10.24], [1.39, 10.46, 6.01], [10.35, 7.91, 2.11], [8.44, 2.95, 5.39], [3.17, 2.41, 0.6], [7.77, 3.22, 2.2], [2.51, 5.27, 7.19], [7.7, 0.89, 0.67], [3.84, 10.03, 5.01], [6.9, 0.04, 3.68], [1.07, 2.89, 2.29], [2.28, 5.19, 1.93], [3.82, 5.93, 4.93], [5.48, 9.58, 1.61], [5.86, 2.09, 5.1], [5.56, 6.1, 8.88], [9.49, 0.53, 8.83], [3.88, 7.62, 2.66], [2.06, 8.05, 0.63], [5.97, 4.97, 3.33], [2.97, 5.53, 10.07], [4.54, 7.82, 6.98], [2.53, 1.33, 3.97], [10.29, 4.24, 0.5], [4.59, 7.85, 10.57], [4.04, 2.28, 8.92], [7.15, 9.39, 9.72], [2.0, 4.16, 4.61], [10.15, 4.52, 3.52], [3.16, 10.38, 0.09], [0.52, 9.64, 3.88], [6.36, 7.98, 4.76], [10.44, 8.81, 7.16], [2.74, 9.91, 2.62], [9.1, 1.13, 2.98], [8.18, 5.82, 5.43], [10.11, 8.68, 10.0], [5.16, 4.94, 0.78]]}}, "density": {"method": "The volume that VASP's r²SCAN+rVV10 gave after the learned potential's quench.", "known_error": "It was 4% from the measured density (root mean square) in 45 oxide glasses and dense films.", "g_per_cm3": 5.83}, "thermal_conductivity": {"method": "Calculated by the harmonic theory of Allen and Feldman, in r²SCAN+rVV10 without spin, by our plane-wave PAW DFT code. That relaxed the cell's atoms again at its volume, to 0.003 eV/Å, and found its force constants by perturbation theory, at 500 eV and Γ. They were interpolated to 4×4×4 wavevectors, with the long-ranged forces of the Born charges. A mode's diffusivity sums its couplings to the others by the heat flux, and we gave that sum's delta function a Gaussian's standard deviation of 1.2 meV, which is four spacings of the lower half of the modes. The modes have Bose–Einstein statistics, and the structure is frozen at every temperature. Anharmonicity, the long free paths of sound waves, any electrons' heat and a film's interfaces are left out.", "known_error": "It usually reads low, and it failed its check on films. For about 55 bulk oxide glasses at room temperature, it gave a median 0.8 of the measured value, and 0.65 to 1.1 for eight in ten. About a quarter of those were measured as diffusivities, which we multiplied by our own heat capacities. For 19 oxide and nitride films the median was 0.8 too, but that range was 0.5 to 1.6, and it predicted the changes between one laboratory's films no better than assuming none. In–Zn and In–Ga–Zn oxides read 0.45 to 0.75, and no oxide of Hf or Zr could be checked. Other temperatures are nearly unchecked, and the cold values can be much lower still, as Si₃N₄'s was at 100 K.", "at_300_k_w_per_m_k": 0.782, "along_x_y_and_z_at_300_k_w_per_m_k": [0.818, 0.74, 0.789], "by_temperature_w_per_m_k": {"100 K": 0.413, "150 K": 0.555, "200 K": 0.658, "250 K": 0.731, "300 K": 0.782, "400 K": 0.847, "500 K": 0.883, "600 K": 0.904}}, "dielectric_response": {"method": "Perturbation theory in r²SCAN+rVV10 by our DFT code, on a shifted 2×2×2 mesh, with the ions' part from the harmonic modes at Γ. One soft mode can dominate that part in a cell.", "known_error": "These weren't themselves checked against measurements. In 356 oxide cells both constants were a median 2% above those of a method in VASP, whose static constant erred by about 25% against measured oxides. That one was 1.6 to 1.8 times too high for five of nine films with much La or Zr, and only 0.4 to 0.6 of the four highest measured constants, those of Nb₂O₅, SrTa₂O₆, LaLuO₃ and a bismuth borate.", "electronic_dielectric_constant": 3.91, "static_dielectric_constant": 14.1, "mean_born_charges_e": {"Al": 2.83, "In": 3.21, "O": -2.06}}, "notes_on_the_results": {"remarks": ["1 of the 6 melts showed Bragg peaks at first, and ended amorphous only when cooled again, faster."]}, "run_times": ["r²SCAN+rVV10 relaxation, perturbation theory with a field and Allen–Feldman sums in our DFT code (100 atoms): 535 s on 16 vCPUs (AMD EPYC)."]}